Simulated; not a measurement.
{"material": "amorphous SiO₂/largely crystalline HfO₂ with an oxide layer of 75% Ba and 25% Y", "family": "dipole layers between amorphous silica and largely crystalline hafnia", "design": {"dopant": "Ba", "codopant": "Y", "share": 25}, "added_cations_1e14_per_cm2": {"Ba": 5.44, "Y": 1.81}, "method": "Learned potentials made this structure. NEP89 quenched the two films, and PET-MAD relaxed them, and then, with every mass set to 25 u, melted the middle of the stack at 5000 K, held it at 3200 K for 4.5 ps, cooled it to 1400 K in 9 ps and then to 100 K, and relaxed it. r²SCAN at 500 eV (PAW, Γ point, dipole correction) then relaxed it for up to 12 steps, towards 0.12 eV/Å. Atoms tagged 0 stayed where the potentials put them, and those tagged 2 moved as one body. The undoped stacks' and crystalline oxides' values were calculated beforehand in the DFT code, with the same PAW files. A threshold shift is the vacuum step of a blank, which is the same stack with a layer of HfO₂, less this stack's.", "check_against_measurements": "This method missed its check: for six elements, differences between mean shifts were 0.32 V off, where 0.25 was allowed and predicting no change gives 0.44. That supports a large change's direction, and not its size. The other quantities are unchecked. No measured shift was compared for Ba. Measured with Y alone, in other stacks: −0.14 V for 0.1 nm of its oxide, and −0.22 V for 0.7 nm (Zheng et al., IEEE Transactions on Electron Devices, 2022).", "limits": "There is no silicon channel, gate metal or fixed charge, and the layer was put at the interface by hand. The potentials have no explicit long-range electrostatics. PET-MAD's energies favour large dipoles more than r²SCAN's do, so it probably exaggerates differences between layers. The slab's free faces can set its gap. The melt's height is fixed by an assumed volume for each oxide, which the added thickness mostly repeats.", "note": "This is one small glass. Its step scatters from glass to glass by 0.6 to 1.2 V, depending on the layer, so only the mean of many is a prediction. A state's shares are as the DFT code divides it among the atoms, and another division would give other shares.", "zero_of_the_shifts": "The blank only adds HfO₂ to HfO₂, which should shift nothing, yet its vacuum step lies 0.26 ± 0.05 V from that of the stack with no layer, for an unknown cause. So the zero of these shifts is unsure by about that much, and those from the blank were mostly more negative than the measured ones.", "threshold_shift_of_all_cells_V": {"mean": -1.22, "standard_error": 0.086, "cells": 128, "mean_from_the_stack_with_no_layer": -0.955}, "r2SCAN": {"vacuum_step_hafnia_less_silica_eV": 0.763, "slab_gap_eV": 3.252, "highest_filled_state_shares": {"Si": 0.02, "O": 0.95, "Hf": 0.02, "Y": 0.0, "Ba": 0.01}, "lowest_empty_state_shares": {"Si": 0.28, "O": 0.68, "Hf": 0.0, "Y": 0.0, "Ba": 0.04}, "threshold_shift_V": -2.03, "largest_force_left_eV_per_angstrom": 0.106, "dopants": {"Ba": {"effective_coordination_number": 5.09, "oxygen_bond_angstrom": 2.685, "share_of_its_oxygens_on_Si": 0.69, "share_of_its_oxygens_on_Hf": 0.38}, "Y": {"effective_coordination_number": 5.78, "oxygen_bond_angstrom": 2.31, "share_of_its_oxygens_on_Si": 0.54, "share_of_its_oxygens_on_Hf": 0.62}}, "Si_O_Si_bridges": 41, "oxygens_on_one_Si": 14, "O_O_bonds": 0}, "structure_from_the_learned_potentials": {"cell_angstrom": [10.5, 10.5, 30.0], "elements": "Si O Si O O O O O O Si O O Si O O O Si O O O Si O O O Si O O O O O Si O Si Si Si Si Si Si O O O O O Si Si O O O Si O O Si O Si Si O O Si O Si O O O O Si O O O O O Si O O O O Hf O O O O Hf O O Hf O Hf Hf O O O O O Hf O Hf O Hf O Hf Hf Hf O Hf O Hf O Hf O Hf O O Hf O O Hf O Hf O O O O O O Hf Hf Hf Hf O O O O Hf O O O O O O O O O Hf O O Y Ba O O O O O O O Ba Ba Ba Ba O O Y Ba", "tags": "11010110011110111000000011111010111100011100100100101001100110111001000112222112122212121111211211121212221122211211221112111221122222221111221211111111111111111", "positions_angstrom": [[4.878, 3.345, 11.597], [4.922, 2.148, 12.665], [9.562, 9.841, 6.723], [7.418, 0.499, 12.798], [8.583, 8.67, 6.115], [5.43, 4.787, 12.123], [1.518, 5.482, 16.524], [3.155, 3.699, 8.278], [9.185, 4.072, 6.018], [0.201, 6.114, 15.805], [3.723, 10.236, 10.567], [2.97, 4.687, 13.991], [7.576, 8.014, 10.034], [2.905, 9.26, 8.011], [4.39, 7.188, 12.089], [5.726, 3.177, 10.193], [2.67, 9.49, 9.648], [1.441, 1.63, 7.714], [7.373, 2.01, 6.198], [2.531, 6.176, 7.728], [7.741, 3.559, 6.649], [5.068, 5.57, 8.008], [2.299, 7.861, 5.788], [6.284, 1.317, 8.469], [1.748, 2.983, 11.429], [0.932, 3.966, 12.408], [9.664, 0.114, 11.573], [1.858, 6.309, 12.041], [4.028, 6.756, 16.498], [8.574, 0.166, 7.74], [6.815, 10.356, 14.193], [7.752, 3.458, 8.305], [3.134, 6.834, 11.181], [6.926, 2.475, 9.401], [5.873, 6.399, 12.161], [2.998, 5.728, 17.163], [7.122, 0.737, 7.213], [2.515, 6.272, 6.11], [0.587, 4.054, 7.734], [3.282, 3.347, 11.206], [0.119, 7.705, 16.03], [6.534, 6.963, 10.739], [2.121, 0.061, 5.81], [1.067, 1.28, 6.145], [0.785, 0.013, 11.453], [4.037, 5.784, 5.634], [10.129, 0.573, 5.81], [2.48, 7.936, 10.193], [3.575, 5.255, 8.562], [0.416, 9.106, 7.235], [6.74, 6.638, 13.452], [7.108, 8.424, 6.814], [0.33, 10.371, 16.953], [5.492, 5.781, 6.448], [1.964, 9.177, 6.685], [6.542, 0.968, 15.386], [2.951, 0.752, 14.892], [1.657, 3.068, 8.45], [7.347, 8.009, 8.374], [1.68, 5.186, 13.283], [9.059, 7.563, 10.437], [6.373, 9.893, 6.655], [3.447, 5.645, 10.094], [0.496, 5.878, 14.152], [8.059, 0.345, 11.317], [0.985, 2.749, 5.436], [1.237, 5.369, 5.562], [7.912, 1.737, 10.471], [6.233, 7.219, 6.182], [6.572, 4.59, 6.121], [0.334, 4.105, 6.133], [7.386, 9.567, 10.578], [1.435, 9.546, 12.535], [2.344, 8.306, 22.744], [0.582, 3.372, 24.559], [4.093, 7.192, 23.03], [5.839, 5.785, 22.545], [7.886, 4.941, 19.776], [0.886, 2.694, 17.077], [7.598, 0.565, 24.496], [5.996, 0.397, 20.416], [4.089, 3.376, 24.557], [0.588, 0.563, 24.502], [4.087, 1.941, 23.032], [4.074, 1.688, 17.01], [0.593, 7.189, 23.037], [9.331, 6.358, 20.18], [7.585, 3.375, 24.555], [0.283, 10.046, 19.839], [9.25, 2.222, 18.909], [2.58, 6.636, 18.537], [2.628, 9.039, 19.55], [9.336, 4.525, 24.132], [7.828, 9.243, 14.745], [4.086, 2.735, 18.86], [2.332, 0.529, 22.547], [9.289, 0.758, 20.432], [4.056, 6.604, 20.868], [7.3, 3.195, 19.01], [2.335, 4.524, 24.132], [2.178, 0.216, 20.416], [5.837, 3.056, 22.737], [1.926, 0.964, 16.725], [4.086, 5.816, 24.498], [0.583, 1.938, 23.03], [4.1, 8.624, 24.559], [5.998, 5.93, 20.317], [3.07, 9.619, 17.071], [5.838, 4.526, 24.126], [7.593, 8.625, 24.557], [5.844, 8.309, 22.735], [4.27, 8.258, 18.349], [0.679, 7.028, 20.934], [9.336, 5.785, 22.551], [2.22, 5.777, 20.406], [7.559, 1.929, 20.951], [9.346, 9.777, 24.128], [9.347, 8.306, 22.743], [2.564, 3.858, 19.849], [5.643, 9.083, 16.996], [7.568, 7.121, 20.97], [0.598, 8.622, 24.564], [9.316, 5.352, 16.041], [4.654, 10.498, 16.016], [0.742, 3.031, 19.083], [7.589, 1.941, 23.026], [5.846, 9.774, 24.127], [5.467, 4.023, 19.722], [4.044, 1.455, 20.757], [5.841, 0.532, 22.545], [7.584, 5.817, 24.504], [7.593, 7.192, 23.031], [4.09, 0.565, 24.5], [2.334, 3.053, 22.747], [9.342, 0.532, 22.54], [2.33, 5.78, 22.549], [3.68, 4.286, 17.465], [5.917, 1.627, 18.835], [0.246, 4.884, 19.606], [5.143, 9.325, 19.77], [0.587, 5.814, 24.509], [2.345, 9.774, 24.132], [7.822, 10.097, 19.86], [9.336, 3.059, 22.738], [0.894, 8.54, 18.115], [9.086, 2.905, 15.863], [1.542, 1.446, 11.878], [0.633, 1.878, 20.881], [2.267, 1.44, 18.803], [1.175, 10.158, 9.904], [9.484, 7.557, 18.672], [5.23, 9.872, 14.007], [5.736, 6.844, 18.633], [9.72, 8.177, 13.434], [8.218, 9.598, 17.384], [6.716, 6.578, 16.12], [4.79, 3.432, 15.126], [1.08, 3.145, 9.946], [7.098, 3.658, 17.139], [3.591, 0.246, 12.752], [0.262, 6.187, 9.659]]}, "structure_after_r2SCAN": {"cell_angstrom": [10.5, 10.5, 30.0], "elements": "Si O Si O O O O O O Si O O Si O O O Si O O O Si O O O Si O O O O O Si O Si Si Si Si Si Si O O O O O Si Si O O O Si O O Si O Si Si O O Si O Si O O O O Si O O O O O Si O O O O Hf O O O O Hf O O Hf O Hf Hf O O O O O Hf O Hf O Hf O Hf Hf Hf O Hf O Hf O Hf O Hf O O Hf O O Hf O Hf O O O O O O Hf Hf Hf Hf O O O O Hf O O O O O O O O O Hf O O Y Ba O O O O O O O Ba Ba Ba Ba O O Y Ba", "tags": "11010110011110111000000011111010111100011100100100101001100110111001000112222112122212121111211211121212221122211211221112111221122222221111221211111111111111111", "positions_angstrom": [[4.921, 3.39, 11.55], [5.022, 2.203, 12.606], [9.562, 9.841, 6.723], [7.486, 0.617, 12.707], [8.583, 8.67, 6.115], [5.463, 4.836, 12.042], [1.664, 5.593, 16.403], [3.155, 3.699, 8.278], [9.185, 4.072, 6.018], [0.312, 6.207, 15.761], [3.796, 10.313, 10.482], [3.01, 4.673, 13.864], [7.65, 8.046, 10.017], [2.905, 9.26, 8.011], [4.466, 7.238, 12.043], [5.753, 3.212, 10.144], [2.717, 9.538, 9.632], [1.441, 1.63, 7.714], [7.373, 2.01, 6.198], [2.531, 6.176, 7.728], [7.741, 3.559, 6.649], [5.068, 5.57, 8.008], [2.299, 7.861, 5.788], [6.284, 1.317, 8.469], [1.79, 3.03, 11.406], [0.949, 4.085, 12.283], [9.741, 0.162, 11.541], [1.911, 6.419, 12.05], [4.117, 7.001, 16.215], [8.574, 0.166, 7.74], [6.914, 10.468, 14.107], [7.752, 3.458, 8.305], [3.187, 6.899, 11.169], [6.942, 2.477, 9.384], [5.935, 6.431, 12.141], [3.151, 5.977, 16.951], [7.122, 0.737, 7.213], [2.515, 6.272, 6.11], [0.587, 4.054, 7.734], [3.324, 3.353, 11.153], [0.302, 7.81, 15.891], [6.623, 7.005, 10.74], [2.121, 0.061, 5.81], [1.067, 1.28, 6.145], [0.859, 0.08, 11.422], [4.037, 5.784, 5.634], [10.129, 0.573, 5.81], [2.533, 7.996, 10.187], [3.575, 5.255, 8.562], [0.416, 9.106, 7.235], [6.788, 6.597, 13.446], [7.108, 8.424, 6.814], [0.398, 10.582, 16.663], [5.492, 5.781, 6.448], [1.964, 9.177, 6.685], [6.684, 1.109, 15.266], [3.015, 0.874, 14.697], [1.657, 3.068, 8.45], [7.347, 8.009, 8.374], [1.716, 5.244, 13.235], [9.148, 7.613, 10.37], [6.373, 9.893, 6.655], [3.435, 5.675, 10.088], [0.511, 5.883, 14.098], [8.144, 0.389, 11.261], [0.985, 2.749, 5.436], [1.237, 5.369, 5.562], [7.99, 1.771, 10.4], [6.233, 7.219, 6.182], [6.572, 4.59, 6.121], [0.334, 4.105, 6.133], [7.473, 9.607, 10.531], [1.542, 9.6, 12.464], [2.407, 8.64, 22.49], [0.644, 3.707, 24.305], [4.156, 7.527, 22.776], [5.901, 6.12, 22.291], [7.944, 5.247, 19.461], [0.948, 2.919, 16.8], [7.66, 0.9, 24.242], [6.066, 0.693, 20.194], [4.152, 3.711, 24.303], [0.65, 0.898, 24.247], [4.15, 2.276, 22.778], [4.15, 1.929, 16.778], [0.656, 7.524, 22.783], [9.387, 6.643, 19.943], [7.648, 3.71, 24.301], [0.339, 10.378, 19.568], [9.306, 2.505, 18.614], [2.692, 6.908, 18.302], [2.672, 9.318, 19.389], [9.398, 4.86, 23.878], [7.931, 9.346, 14.62], [4.166, 2.999, 18.636], [2.394, 0.864, 22.293], [9.36, 1.088, 20.194], [4.114, 6.916, 20.612], [7.366, 3.47, 18.773], [2.398, 4.859, 23.878], [2.236, 0.527, 20.185], [5.9, 3.391, 22.483], [1.98, 1.194, 16.498], [4.148, 6.151, 24.244], [0.646, 2.273, 22.776], [4.162, 8.959, 24.305], [6.066, 6.178, 20.113], [3.141, 9.865, 16.93], [5.901, 4.861, 23.872], [7.655, 8.96, 24.302], [5.906, 8.644, 22.481], [4.33, 8.52, 18.229], [0.744, 7.34, 20.66], [9.399, 6.12, 22.297], [2.277, 6.066, 20.171], [7.632, 2.27, 20.688], [9.409, 10.112, 23.874], [9.409, 8.641, 22.489], [2.625, 4.155, 19.567], [5.721, 9.332, 16.886], [7.626, 7.401, 20.717], [0.66, 8.956, 24.31], [9.436, 5.48, 16.093], [4.717, 10.696, 15.888], [0.815, 3.338, 18.809], [7.651, 2.276, 22.772], [5.909, 10.109, 23.873], [5.552, 4.266, 19.524], [4.098, 1.762, 20.502], [5.903, 0.867, 22.291], [7.647, 6.152, 24.25], [7.656, 7.527, 22.777], [4.152, 0.9, 24.246], [2.397, 3.388, 22.493], [9.404, 0.866, 22.286], [2.392, 6.115, 22.295], [3.879, 4.558, 17.263], [6.002, 1.879, 18.581], [0.304, 5.167, 19.37], [5.199, 9.608, 19.618], [0.65, 6.148, 24.255], [2.407, 10.109, 23.878], [7.891, 10.391, 19.71], [9.398, 3.394, 22.484], [0.964, 8.804, 17.942], [9.142, 3.044, 15.682], [1.566, 1.516, 11.895], [0.687, 2.214, 20.616], [2.329, 1.72, 18.548], [1.241, 10.246, 9.874], [9.522, 7.847, 18.436], [5.337, 9.988, 13.917], [5.758, 7.077, 18.435], [9.935, 8.315, 13.484], [8.247, 9.881, 17.254], [6.883, 6.72, 16.117], [5.031, 3.659, 15.008], [1.088, 3.133, 9.936], [7.119, 3.904, 16.882], [3.7, 0.318, 12.683], [0.3, 6.089, 9.802]]}, "run_times": ["melt and quench of 2 cells with the learned potential PET-MAD, 64 runs (161 atoms): 1,936 to 6,638 s each on 4 vCPUs (AMD EPYC, Intel Xeon).", "r²SCAN relaxation, 128 runs (161 atoms): 107 to 960 s each on 16 vCPUs (AMD EPYC, Intel Xeon).", "HSE06 single point, 4 runs (161 atoms): 423 to 945 s each on 16 vCPUs (AMD EPYC, Intel Xeon)."]}